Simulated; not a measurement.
{"formula": "Zr9Mo4Co", "space_group": "P6_3/mmc", "property": "relaxed structure and formation energy", "method": {"name": "r²SCAN", "program": "dft", "known_error": "On alloys and other crystals with few anions or none in our tests, it missed measured formation enthalpies by 0.05 eV per atom and volumes by 1.5% on average. Its competing phases and elements may have used one too. Put on one zero, their energies agreed within 0.13 meV per atom in nine of ten, but about one magnetic run in fifty ended in another state."}, "notes": ["A learned potential took the relaxation's first steps, and DFT finished it. No distortion of lower symmetry was looked for, except any that an order of spins or orbitals brings, so the crystal may be unstable against one.", "The hull is built from a list of measured and predicted phases of these elements, in the same method. Most of those were relaxed by a learned potential and then loosely by DFT, which in a few left the potential's cell as it was.", "In our tests the cohesive energies of 22 transition metals missed by 0.4 eV per atom on average, and a compound carries its elements' errors in proportion.", "The states at the Fermi level are averaged over about 0.1 eV.", "A label such as Zr1 counts that element's sites, in the structure's order.", "The formation energy is relative to ω-Zr (lower in r²SCAN than its usual form), bcc Mo and ferromagnetic fcc Co (lower in r²SCAN than its usual form).", "Our list of phases has no other structure of this formula, so none was compared.", "r²SCAN puts the magnetic metals Cr, Fe and Co too low in energy beside many of their compounds, so one that has been made can seem unstable, most of all where that element is among its competing phases. In our tests, the formation energies of CoSb, Co₂P, Zr₂Co, HfCo₂, FeGe, FeSi and Cr₃Si lay about 0.1 to 0.2 eV per atom above measured ones, but those of Pt's alloys with Cr or Fe (CrPt₃, FePt, FePt₃ and Fe₃Pt) lay about as far below."], "structure": {"cell": {"a": 8.804, "c": 8.382}, "sites": [["Zr", "6h", 0.5425, 0.085, 0.25], ["Zr", "12k", 0.2012, 0.4024, 0.0589], ["Mo", "2a", 0, 0, 0], ["Mo", "6h", 0.8902, 0.7804, 0.25], ["Co", "2c", "1/3", "2/3", 0.25]], "relaxed_in": "r²SCAN", "before_relaxation": {"source": "a calculated one from the Materials Project", "space_group": "P6_3/mmc", "cell": {"a": 8.807, "c": 8.444}, "sites": [["Zr", "6h", 0.5425, 0.085, 0.25], ["Zr", "12k", 0.2009, 0.4018, 0.0578], ["Mo", "2a", 0, 0, 0], ["Mo", "6h", 0.8895, 0.779, 0.25], ["Co", "2c", "1/3", "2/3", 0.25]]}}, "values": {"formation_energy_eV_per_atom": -0.095, "energy_above_hull_meV_per_atom": 6, "cohesive_energy_eV_per_atom": 5.7, "band_gap_eV": 0.0, "states_at_fermi_level_per_eV_per_atom": 0.91, "unenhanced_sommerfeld_coefficient_mJ_per_K2_per_mol_of_atoms": 2.14, "density_g_per_cm3": 7.46, "volume_Å3_per_atom": 20.09, "magnetic_order": "none", "dimensions_of_bonding": 3, "is_polar": false, "nearest_neighbours_Å": {"Zr–Co": 2.57, "Mo–Mo": 2.68, "Zr–Mo": 2.94}, "neighbours": {"Zr1": "2 Mo at 2.96 Å, 1 Co at 3.19 Å and 10 Zr (4 at 3.22, 4 at 3.25 and 2 at 3.28 Å)", "Zr2": "1 Co at 2.57 Å, 4 Mo (1 at 2.94 and 3 at 3.11 Å) and 9 Zr at 3.20 to 3.49 Å", "Mo1": "6 Mo at 2.68 Å and 6 Zr at 3.11 Å [icosahedron]", "Mo2": "4 Mo (2 at 2.68 and 2 at 2.90 Å) and 8 Zr (2 at 2.94, 2 at 2.96 and 4 at 3.11 Å) [icosahedron]", "Co": "9 Zr (6 at 2.57 and 3 at 3.19 Å)"}, "lowest_mixture_of_other_formulas": [{"formula": "ZrMo2", "space_group": "Fd-3m", "share_of_atoms": 0.429, "formation_energy_eV_per_atom": -0.13, "structure_is_from": "the Materials Project"}, {"formula": "Zr", "share_of_atoms": 0.429}, {"formula": "ZrCo", "space_group": "Pm-3m", "share_of_atoms": 0.143, "formation_energy_eV_per_atom": -0.318, "structure_is_from": "the Materials Project"}], "energy_above_that_mixture_meV_per_atom": 6}, "notes_on_the_results": {"notes": ["The relaxed crystal is itself among the listed phases, one from the Materials Project, and the Materials Project or the COD lists a sample in its space group.", "No lower state came from starting with parallel or opposed spins."]}, "run_times": {"relaxation_and_ground_state": ["The learned potential PET-OMat, first guess at the structure, which DFT may not use (28 atoms): 22 s on 4 vCPUs (Intel Xeon).", "r²SCAN single point, 14 runs: from 18 s (28 atoms, 80 k-points, light settings) to 2.1 min (56 atoms, 40 k-points, spin-polarised, light settings) on 4 vCPUs, summing to 15 min.", "r²SCAN relaxation (28 atoms, 5×5×5 k-mesh, 5 steps): 4 s on one H100 GPU.", "r²SCAN single point (28 atoms, 80 k-points, spin-polarised, light settings): 38 min on 4 vCPUs (AMD EPYC 9R45).", "r²SCAN single point with band energies (28 atoms, 5×5×5 k-mesh, bands at 58 k-points): 1.7 min on 4 vCPUs (Intel Xeon Platinum 8488C).", "Together these used 3.7 vCPU-hours and 4 s of an H100."]}}